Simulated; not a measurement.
{"formula": "Pb2YSbO6", "space_group": "C2/c", "property": "band gap", "method": {"name": "HSE06, without phonons or spin–orbit coupling, but for the values that name the coupling", "program": "dft", "known_error": "In our tests on 56 compounds of Tl, Pb or Bi, HSE06 without spin–orbit coupling missed the measured gap by 0.5 eV on average, and was usually too wide."}, "notes": ["The change that spin–orbit coupling makes to the gap is from HSE06 made self-consistent with it.", "In our tests on 16 gaps under 4 eV, HSE06 with the coupling was 0.2 eV narrower than measured on average, and it can be 1 eV narrower in an ionic crystal.", "Coordinates of k are in the reciprocal axes of the conventional cell."], "values": {"band_gap_eV": 3.95, "gap_type": "direct", "valence_top_at": "zone-boundary point k = (1, 0, 0)", "conduction_bottom_at": "zone-boundary point k = (1, 0, 0)", "least_direct_gap_eV": 3.95, "band_gap_with_spin_orbit_eV": 3.69, "least_direct_gap_with_spin_orbit_eV": 3.69}, "structure": {"cell": {"a": 10.228, "b": 5.858, "c": 10.189, "beta": 108.61}, "sites": [["Pb", "8f", 0.1325, 0.2134, 0.6274], ["Y", "4e", 0, 0.2531, 0.25], ["Sb", "4c", 0.25, 0.25, 0], ["O", "8f", 0.1006, 0.204, 0.085], ["O", "8f", 0.149, 0.0363, 0.85], ["O", "8f", 0.157, 0.4853, 0.3844]], "relaxed_in": "r²SCAN", "starting_structure": "a measured one from the Crystallography Open Database"}, "ground_state": {"method": "r²SCAN", "program": "dft", "energy_above_hull_meV_per_atom": 12, "band_gap_eV": 3.31, "band_gap_with_spin_orbit_eV": 3.03, "magnetic_order": "none"}, "notes_on_the_results": {"notes": ["The valence bands are as high at the zone-boundary point k = (0.5, 0.5, −0.5), to within 0.01 eV."]}, "run_times": {"this_property": ["HSE06 single point with band energies, 2 runs (20 atoms): 15 s (15 k-points, bands at 3 k-points) and 27 s (24 k-points, bands at 4 k-points) on 16 vCPUs (AMD EPYC).", "HSE06+SOC single point with band energies (20 atoms, 15 k-points, bands at 3 k-points): 96 s on 32 vCPUs (AMD EPYC).", "Together these used 62 vCPU-minutes."]}}